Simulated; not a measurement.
{"formula": "TiV2Re3", "space_group": "P4/mmm", "property": "Bader charges", "method": {"name": "r²SCAN, with Bader's analysis of the density", "program": "our DFT code", "known_error": "In our tests on over 100 crystals, our DFT code's and VASP's mean charges of an element differed by 0.01 e in the median, and by about 0.3 e at most, in perchlorates, where our DFT code's match a calculation with all the electrons."}, "notes": ["Sites are numbered by element in the order of the structure's list, and are given only where an element's atoms differ by 0.05 e or more.", "A Bader charge is not an oxidation state: in a salt it's usually smaller, and in an alloy it also counts how the atoms share the space.", "Our own script averages the atoms' charges, and gives any maximum of the density on a bond between two like atoms of a non-metal or metalloid to those atoms.", "Electrons between the atoms, as in an electride, count as an atom's unless the density has a maximum there.", "The values leave out spin–orbit coupling."], "structure": {"cell": {"a": 3.044, "c": 9.18}, "sites": [["Ti", "1a", 0, 0, 0], ["V", "2g", 0, 0, 0.335], ["Re", "1d", 0.5, 0.5, 0.5], ["Re", "2h", 0.5, 0.5, 0.1746]], "relaxed_in": "r²SCAN", "starting_structure": "a calculated one from the Open Quantum Materials Database"}, "values": {"mean_charges_e": {"Ti": 1.37, "V": 1.05, "Re": -1.16}, "charges_of_unlike_sites_e": {"Re1": -1.04, "Re2": -1.22}, "mean_basin_volumes_Å3": {"Ti": 8.8, "V": 9.1, "Re": 19.3}}, "ground_state": {"method": "r²SCAN", "program": "our DFT code", "energy_above_hull_meV_per_atom": 0, "magnetic_order": "none"}, "run_times": {"this_property": ["Our DFT code, r²SCAN single point with Bader charges (6 atoms, 1,014 k-points): 23 s on 4 vCPUs (Intel Xeon)."]}}